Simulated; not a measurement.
{"formula": "Ag2InF5", "space_group": "Pnma", "property": "Bader charges", "method": {"name": "r²SCAN, with Bader's analysis of the density", "program": "our DFT code", "known_error": "In our tests on over 100 crystals, our DFT code's and VASP's mean charges of an element differed by 0.01 e in the median, and by about 0.3 e at most, in perchlorates, where our DFT code's match a calculation with all the electrons."}, "notes": ["A Bader charge is not an oxidation state: in a salt it's usually smaller, and in an alloy it also counts how the atoms share the space.", "Our own script averages the atoms' charges, and gives any maximum of the density on a bond between two like atoms of a non-metal or metalloid to those atoms.", "The remaining notes are on the crystal's structure and ground state.", "r²SCAN puts Cu's and Ag's filled d levels too high, so such a compound's gap is typically 1 to 2 eV too narrow, and can close."], "structure": {"cell": {"a": 10.078, "b": 6.843, "c": 6.192}, "sites": [["Ag", "8d", 0.1711, 0.006, 0.0437], ["In", "4c", 0.0043, 0.25, 0.5698], ["F", "4c", 0.0152, 0.25, 0.9131], ["F", "4c", 0.1736, 0.25, 0.3782], ["F", "4c", 0.3034, 0.25, 0.8304], ["F", "8d", 0.0764, 0.5403, 0.6564]], "relaxed_in": "r²SCAN", "starting_structure": "a calculated one from the Alexandria database"}, "values": {"mean_charges_e": {"Ag": 0.8, "In": 2.19, "F": -0.76}, "mean_basin_volumes_Å3": {"Ag": 17.5, "In": 10.8, "F": 12.2}}, "ground_state": {"method": "r²SCAN", "program": "our DFT code", "energy_above_hull_meV_per_atom": 0, "magnetic_order": "none"}, "run_times": {"this_property": ["Our DFT code, r²SCAN single point with Bader charges (32 atoms, 90 k-points): 25 s on 16 vCPUs (Intel Xeon)."]}}